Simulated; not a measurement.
{"formula": "In2Se3", "space_group": "C2/m", "property": "band gap under pressure", "method": {"name": "r²SCAN+rVV10, from cells of slightly less and more volume with the shape and atoms relaxed, at 0 K", "program": "dft", "known_error": "In our tests of r²SCAN on nine mostly stiff crystals without moments, the gap's dE/d ln V was on average 1.0 eV from the measured one and its dE/dP 7 meV per GPa, though a soft crystal's error per GPa can be many times that."}, "caution": "The crystal's structure or ground state is in some doubt; see the notes after the results.", "structure": {"cell": {"a": 6.817, "b": 11.848, "c": 6.868, "beta": 110.1}, "sites": [["In", "2a", 0, 0, 0], ["In", "2d", 0, 0.5, 0.5], ["In", "4g", 0, 0.347, 0], ["Se", "4i", 0.2486, 0, 0.7366], ["Se", "8j", 0.2447, 0.3376, 0.7663]], "relaxed_in": "r²SCAN+rVV10", "starting_structure": "a calculated one from the Alexandria database"}, "values": {"gap_slope_with_pressure_meV_per_GPa": -43.6, "gap_slope_with_log_volume_eV": 1.87, "least_direct_gap_slope_with_log_volume_eV": 1.41, "hydrostatic_bulk_modulus_GPa": 42.8}, "measured": ["Measured: bulk modulus 41.7 GPa (beta' (monoclinic, layered), powder, synchrotron XRD in diamond anvil cell)."], "ground_state": {"method": "r²SCAN+rVV10", "program": "dft", "energy_above_hull_meV_per_atom": 22, "band_gap_eV": 0.66, "magnetic_order": "none"}, "notes_on_the_results": {"notes": ["With 2% less and more volume (steps of 0.02 in ln V), and the shape and atoms relaxed, the pressure changes by +0.90 and −0.81 GPa, which is a bulk modulus of 42.8 GPa. Each 1% of volume changes a by 0.30%, b by 0.34% and c by 0.35%, and the angles too.", "The r²SCAN+rVV10 gap changes by −37 meV when squeezed and by +38 meV when stretched, so dE/d ln V is 1.87 eV and dE/dP is −43.6 meV per GPa.", "The least direct gap changes by −29 meV when squeezed and by +27 meV when stretched, so its dE/d ln V is 1.41 eV and its dE/dP is −33.0 meV per GPa.", "The remaining notes are on the crystal's structure and ground state.", "The crystal lies 22 meV per atom above another structure of this formula, one built by analogy with a form of In₂S₃, in space group I4_1/amd.", "Another structure of this formula, a measured one (COD 2106380) in space group P6_1, lies 17 meV per atom below the crystal.", "At its size, the gap in r²SCAN+rVV10 is typically 20 to 40% too narrow, by our tests, and can be under half the real one."]}, "run_times": {"this_property": ["r²SCAN+rVV10 relaxation in a fixed cell, 7 runs (10 atoms, 180 k-points): from 10 s (1 step) to 26 s (4 steps) on 16 vCPUs (AMD EPYC), summing to 2.0 min.", "r²SCAN+rVV10 single point with band energies, 3 runs (10 atoms, 100 k-points): from 8 s (bands at 46 k-points) to 8 s (bands at 47 k-points) on 16 vCPUs (AMD EPYC), summing to 24 s.", "Together these used 39 vCPU-minutes."]}}